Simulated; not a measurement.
{"formula": "MgIrP", "space_group": "P2_1/c", "property": "orbital make-up of the electronic states", "method": {"name": "r²SCAN, with Löwdin's projections of the states", "program": "our DFT code", "known_error": "In our tests on 61 crystals, our DFT code and VASP agreed within 0.05 eV on a centre and 1 point on a share nine times in ten, but another choice of orbitals often changes a share by 10 to 60% of itself, and typically moves a centre by 0.1 eV, or by 0.3 for an early metal's d and 0.7 for a metal's p."}, "notes": ["Our DFT code projects the states on free atoms' orbitals, made orthogonal by Löwdin's method, and our own script averages over energy, so counts and shares are approximate.", "A shell's centre is the mean energy of the middle 80% of its filled states, over all its element's atoms, and its marks are the means around their 10% and 90% points. Its count includes its share of the bonds, so a formally empty shell has one too.", "Energies are from the Fermi level, and states are counted down to −12 eV, or −17 for P 3p. A shell may have gaps between its marks, so its centre is a mean and needn't be a level. Weight in a distant band can pull a mark far out, and the centre too.", "Densities of states are of both spins, and are converged to about 5%, except beside narrow peaks and in dips. Those at the Fermi level are averaged over about 0.1 eV, so beside a steep edge they take in its tail.", "The rest of the states lies in shells that aren't named, such as most elements' outer s, or in no orbital, as between the atoms. Most metals' empty p shells aren't projected on, so their neighbours' counts and shares take in part of that weight.", "These states are calculated without spin–orbit coupling, which would split Ir 5d."], "values": {"filled_shells": {"Ir 5d": {"electrons_per_atom": 8.2, "centre_eV": -3.57, "lower_mark_eV": -6.5, "upper_mark_eV": -1.5}, "P 3p": {"electrons_per_atom": 3.7, "centre_eV": -5.78, "lower_mark_eV": -8.4, "upper_mark_eV": -1.9}}, "states_at_the_fermi_level_per_eV_per_atom": 0.13, "mean_states_per_eV_per_atom_in_ranges_from_the_fermi_level": {"−1.5 to 0 eV": 0.33, "−0.3 to 0 eV": 0.19, "0 to 0.3 eV": 0.15, "0 to 1.5 eV": 0.26}, "shares_at_the_fermi_level_percent": {"Ir 5d": 41, "P 3p": 24, "the rest": 36}, "states_at_the_fermi_level_per_eV_per_atom_of_its_element": {"Ir 5d": 0.15, "P 3p": 0.089}}, "structure": {"cell": {"a": 5.334, "b": 5.172, "c": 7.51, "beta": 116.39}, "sites": [["Mg", "4e", 0.2108, 0.1106, 0.3839], ["Ir", "4e", 0.3741, 0.6184, 0.3064], ["P", "4e", 0.2055, 0.6134, 0.5372]], "relaxed_in": "r²SCAN", "starting_structure": "a calculated one from the Open Quantum Materials Database"}, "ground_state": {"method": "r²SCAN", "program": "our DFT code", "energy_above_hull_meV_per_atom": 27, "magnetic_order": "none"}, "notes_on_the_results": {"notes": ["Within 1.5 eV of the Fermi level the density of states, per eV and atom and averaged over about 0.1 eV, is highest (0.41) at −0.65 eV. Within 1.5 eV of the Fermi level it is lowest (0.11) at +0.05 eV."]}, "run_times": {"this_property": ["Our DFT code, r²SCAN single point with density of states (12 atoms, 294 k-points, 1,690-point k-mesh for the density of states): 40 s on 16 vCPUs (AMD EPYC)."]}}